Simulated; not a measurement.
{"formula": "Dy3CuGeSe7", "space_group": "P6_3", "property": "point defect", "of": {"defect": "Dy on Ge's site"}, "method": {"name": "HSE06 supercell at one k-point, with the atoms held where r²SCAN left them after a search in PBEsol, and corrected for its size, with the 4f electrons of Dy held in the core, as many as Dy³⁺ has", "program": "VASP 6.6.1, with our DFT code for the band gap and the permittivities, and pydefect 0.10.1 for the correction", "known_error": "This sort of defect wasn't checked systematically, but donors' levels deeper than 0.1 eV were 0.3 eV from measured ones on average, and anion vacancies' 0.5 eV; any level at which the 4f shell of Dy gains or loses an electron is missing, and so is any charge that needs one."}, "notes": ["Charges from +1 to −1 were calculated, in a supercell of 48 atoms whose images lie 10.2 Å apart. There, at one mean-value k-point, away from Γ, VASP relaxed eight defect structures with PBEsol, and then, with r²SCAN, the best at each charge that the defect held. A relaxation stops, often at its first step in the second functional, once it is predicted to gain under 4 meV more in the first or 8 meV in the second, and that gain is counted. One that runs out of steps may have up to 50 meV left. The size correction (after Kumagai and Oba) uses a static permittivity of 16.3 to 16.6 by axis.", "Only the nearest neighbours are listed, so longer bonds may be left out.", "The remaining notes are on the crystal's structure and ground state.", "Dy is calculated as trivalent, with its 4f electrons held in the core, so their moment and levels are left out. Its PAW file is pslibrary's, regenerated with an added f projector that was set by agreement with VASP.", "r²SCAN puts Cu's and Ag's filled d levels too high, so such a compound's gap is typically 0.6 to 1.1 eV too narrow, and can close."], "caution": "Some of these results are doubtful; see the notes after them.", "structure": {"cell": {"a": 10.234, "c": 6.168}, "sites": [["Dy", "6c", 0.1411, 0.3574, 0], ["Cu", "2a", 0, 0, 0.4271], ["Ge", "2b", "1/3", "2/3", 0.5832], ["Se", "2b", "1/3", "2/3", 0.2031], ["Se", "6c", 0.0931, 0.5719, 0.746], ["Se", "6c", 0.107, 0.262, 0.4485]], "relaxed_in": "r²SCAN", "starting_structure": "a measured one from the Crystallography Open Database"}, "values": {"host_band_gap_eV": 2.04, "stable_charges": [0, -1], "transition_levels": [{"charges": "0/-1", "above_valence_band_eV": null, "below_conduction_band_eV": null}]}, "ground_state": {"method": "r²SCAN", "program": "our DFT code", "energy_above_hull_meV_per_atom": 7, "magnetic_order_without_4f_moments": "none"}, "notes_on_the_results": {"notes": ["VASP then ran HSE06 on two of the defect's structures and on the perfect cell, with the atoms held. Those are the states that were stable in r²SCAN or might become so, and the hybrid hasn't tested any other charge. The valence-band top is the perfect cell's highest level, moved by r²SCAN's step from its k-point to the true top, and the gap of 2.0 eV is HSE06's by our DFT code. The 4f electrons of Dy are held in the core, so any band edge, level or trapping that they would bring is left out.", "A carrier is widely spread in the hybrid. In so small a cell its exchange with itself and the size correction then make its level too deep, so that isn't settled. In our tests such acceptors came out 0.15 to 0.35 eV deeper than measured.", "As the Fermi level rises through the gap, the defect's charge goes from 0 to −1. (0/−1) isn't settled, and came out 0.14 eV above the valence-band top and 1.89 eV below the conduction-band bottom. No positive state was found to be stable in the gap.", "Counting from the valence-band top, the study from r²SCAN's energies, in the same gap, has (0/−1) shallow, about 0.039 eV from the valence-band top by a hydrogen-like model.", "At a charge of −1, it has 4 Se at 2.62 to 2.67 Å, where Ge had 4 Se at 2.36 Å. At a charge of 0, with one unpaired electron and 38% of the atoms' spin on one Cu and three Se, it has 4 Se at 2.60 to 2.65 Å, where Ge had 4 Se at 2.36 Å.", "At a charge of 0 a carrier has a wide orbital, which in so small a cell gains up to 0.12 eV too much by exchange with itself, so it may be bound that much less."]}, "run_times": {"this_property": ["Our DFT code, r²SCAN single point (24 atoms, 36 k-points): 47 s on 4 vCPUs (AMD EPYC).", "Our DFT code, HSE06 single point with band energies (24 atoms, 45 k-points, bands at 2 k-points): 5.0 min on 32 vCPUs (AMD EPYC).", "Our DFT code, r²SCAN single point with band energies (24 atoms, 45 k-points, bands at 4 k-points): 56 s on 4 vCPUs (AMD EPYC).", "Our DFT code, r²SCAN DFPT Γ-point phonons, permittivity and Born charges with their ground state (24 atoms, 45 k-points, 288-point k-mesh for the field's response in a reduced basis): 59 min on 16 vCPUs (AMD EPYC).", "pydefect, finite-size charge corrections, 13 runs: 2 to 3 s each on 4 vCPUs, summing to 32 s.", "Its runs, timed or not, include those on the perfect crystal, and the semilocal search for the defect's structures."]}}